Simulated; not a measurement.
{"formula": "CaLaNS", "space_group": "R3m", "property": "lattice thermal conductivity", "of": {"temperature_K": 300}, "method": {"name": "the phonons' Boltzmann equation with three-phonon, four-phonon and isotope scattering, and wave-like tunnelling between branches, on forces from r²SCAN", "program": "The DFT code, phono3py 4.13 and FourPhonon 1.3, with our own scripts for the force constants", "known_error": "In our test of r²SCAN near 300 K on 44 crystals that are bonded in three dimensions, it lay typically 13% above single crystals' measured values and 50% above polycrystals', and one in ten was off by a factor of 2."}, "notes": ["The crystal is taken as perfectly ordered, and any mixing of its elements on one kind of site, as in a solid solution, would usually lower the conductivity, and greatly if their masses differ widely.", "The conductivity is a mean over directions, for the perfect lattice as it is at 0 K, whether or not that survives to this temperature.", "The force constants were fitted to the forces in 150 randomly displaced supercells, with Born charges found by perturbation theory with r²SCAN.", "The strongest bonds set the cubic forces' share, which says little of a loosely held atom.", "The carriers' medians are weighted by the heat that each mode carries, and that of the free path needn't be the product of the other two. These medians follow whichever modes still carry the heat, so more scattering can raise them.", "Branches are counted from the lowest at each wavevector.", "The phonons' mesh has 3,249 wavevectors, and a listed mode's share of the heat is that of all its equivalent wavevectors together. The modes nearest Γ also stand for the longer waves that the mesh misses, so their shares, and those of the lowest frequencies, depend on the mesh.", "Tunnelling between branches is in the conductivity, and is left out of the shares of the heat and of the medians.", "Wavevectors q are in the reciprocal axes of the conventional cell.", "The remaining notes are on the crystal's structure and ground state.", "The gap in r²SCAN is typically 20 to 30% too narrow, by our tests."], "values": {"conductivity_W_per_m_K": 5.2, "conductivity_by_axis_W_per_m_K": {"a": 5.4, "b": 5.4, "c": 4.7}, "isotopically_pure_conductivity_W_per_m_K": 5.2, "conductivity_in_100_nm_grains_W_per_m_K": 3.7, "conductivity_by_axis_within_one_100_nm_grain_W_per_m_K": {"a": 4.1, "b": 4.1, "c": 2.7}, "frequency_below_which_heat_is_carried_in_100_nm_grains_cm-1": {"50%": 86, "90%": 214}, "percent_of_heat_by_the_lowest_three_branches_in_100_nm_grains": 72, "lattice_thermal_diffusivity_mm2_per_s": 2.9, "isochoric_heat_capacity_MJ_per_m3_K": 1.8, "heat_carriers": {"median_free_path_nm": 23, "median_speed_km_per_s": 2.7, "median_lifetime_ps": 7.7, "percent_of_heat_capacity_that_carries_half_the_heat": 1.8}, "frequency_below_which_heat_is_carried_cm-1": {"50%": 68, "90%": 163}, "percent_of_heat_by_frequency_cm-1": {"0 to 25": 9, "25 to 50": 27, "50 to 75": 19, "75 to 100": 16, "100 to 125": 9, "125 to 150": 8, "150 to 175": 3, "175 to 200": 1, "200 to 225": 2, "225 to 250": 2, "over 250": 4}, "percent_of_heat_by_branch": {"1": 20, "2": 33, "3": 27, "4": 7, "5": 4, "6": 2, "7 to 12": 7}, "modes_that_carry_the_most_heat": [{"branch": 3, "at": "q = (1/19, 0, 0)", "equivalent_wavevectors": 6, "frequency_cm-1": 29, "speed_km_per_s": 5.4, "lifetime_ps": 49, "percent_of_heat": 4.5}, {"branch": 3, "at": "q = (0, 0, 1/3)", "equivalent_wavevectors": 2, "frequency_cm-1": 33, "speed_km_per_s": 5.6, "lifetime_ps": 100, "percent_of_heat": 4.2}, {"branch": 2, "at": "q = (0, 1/19, 1/3)", "equivalent_wavevectors": 6, "frequency_cm-1": 25, "speed_km_per_s": 3.2, "lifetime_ps": 96, "percent_of_heat": 3.0}, {"branch": 2, "at": "q = (1/19, 0, 1/3)", "equivalent_wavevectors": 6, "frequency_cm-1": 25, "speed_km_per_s": 3.2, "lifetime_ps": 72, "percent_of_heat": 2.1}, {"branch": 1, "at": "q = (1/19, 0, 1/3)", "equivalent_wavevectors": 6, "frequency_cm-1": 25, "speed_km_per_s": 3.1, "lifetime_ps": 65, "percent_of_heat": 1.8}, {"branch": 3, "at": "q = (0, 1/19, 1/3)", "equivalent_wavevectors": 6, "frequency_cm-1": 45, "speed_km_per_s": 5.5, "lifetime_ps": 20, "percent_of_heat": 1.8}, {"branch": 1, "at": "q = (1/19, 0, 0)", "equivalent_wavevectors": 6, "frequency_cm-1": 14, "speed_km_per_s": 2.7, "lifetime_ps": 78, "percent_of_heat": 1.8}, {"branch": 2, "at": "q = (1/19, 1/19, 1/3)", "equivalent_wavevectors": 12, "frequency_cm-1": 34, "speed_km_per_s": 3.0, "lifetime_ps": 29, "percent_of_heat": 1.2}], "heat_capacity_weighted_anharmonic_linewidth_percent_of_frequency": 2.2, "cubic_forces_at_classical_thermal_displacements_percent_of_harmonic": 15, "four_phonon_percent_of_heat_carrying_phonons_scattering": 9, "tunnelling_percent_of_conductivity": 3}, "structure": {"cell": {"a": 3.855, "c": 19.351}, "sites": [["Ca", "3a", 0, 0, 0], ["La", "3a", 0, 0, 0.4754], ["N", "3a", 0, 0, 0.7494], ["S", "3a", 0, 0, 0.2471]], "relaxed_in": "r²SCAN", "starting_structure": "a calculated one from the Alexandria database"}, "ground_state": {"method": "r²SCAN", "program": "dft", "energy_above_hull_meV_per_atom": 65, "magnetic_order": "none"}, "notes_on_the_results": {"notes": ["The conductivity would be 10% higher without four-phonon scattering, and 1% lower in the relaxation-time approximation.", "Our own correction for the longest sound waves, which phono3py's mesh samples poorly, gives 9% of the conductivity.", "The grains' walls are taken to scatter every phonon. The conductivity in grains includes 0.14 W/(m K) of tunnelling, which was calculated again with the walls' scattering added to the modes' widths. The values by axis within one grain include tunnelling.", "By the fitted force constants, the lowest optical mode at Γ is 113 cm⁻¹, moving the atoms mostly perpendicular to c, with 52% of its kinetic energy on Ca, 32% on La and 16% on S; and the lowest mode of the waves that double the cell, at q = (0, 0, 3/2), is 61 cm⁻¹, moving the atoms mostly perpendicular to c, with 91% of its kinetic energy on La. A mode can be low because its atoms are heavy, so these shares needn't show which atom is held most loosely.", "A separate calculation of its harmonic spectrum, by frozen waves, found no imaginary mode at its own wavevectors."]}, "run_times": {"this_property": ["Drawing of randomly displaced supercells: 1 s on 4 vCPUs (Intel Xeon).", "r²SCAN single point, 152 runs: from 5 s (24 atoms, 4 k-points) to 25 s (32 atoms, 12 k-points) on 4 vCPUs (AMD EPYC), summing to 26 min.", "r²SCAN single point, 2 runs (32 atoms, 18 k-points): 13 s each on 16 vCPUs (AMD EPYC).", "r²SCAN DFPT permittivity and Born charges with their ground state (4 atoms, 196 k-points, further k-points of its own for the field's response): 14 s on 4 vCPUs (AMD EPYC).", "phono3py and FourPhonon, phonon Boltzmann transport with three-phonon scattering and randomly sampled four-phonon processes, after a fit of force constants to given forces (4 atoms, 3,249 three-phonon q-points): 3.7 min on 16 vCPUs (AMD EPYC).", "Together these used 2.8 vCPU-hours."]}}